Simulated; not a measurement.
{"series": "HCHO* → HCO* + H* on Mo(110)", "what_changes": "the layer that covers the face", "about": "These values are gathered from the members' own records, and the series may have further members that aren't given here. A pair of members is compared in the methods that have both. The methods disagree on it if two put it in opposite orders, each by more than any stated margin, and it's otherwise too close to tell if one is within that margin. Signs are counted likewise. A percentage is null where the mean size is within the margin. Agreement between methods doesn't show that they're right.", "quantities": [{"quantity": "the top above the free molecule, in eV", "methods_and_checks": ["Plane-wave PAW DFT. rev-vdW-DF2 made the structures and vibrations, from starts that learned potentials proposed, and r²SCAN+rVV10, optB88-vdW and RPBE are single points on those structures. optB88-vdW is close kin to rev-vdW-DF2, so their agreement shows little. RPBE has no dispersion, so it binds large fragments too weakly, to the slab and to each other. A star marks what is adsorbed. Energies are electronic, with no zero-point energy unless they say so. PET-MAD ran with D3 dispersion. A covered cell keeps its whole layer, and no barrier to getting through that is counted. Against 15 barriers of small molecules on Ru, Rh, Ir and NiAl, derived from measurements (three are those of functionals that match molecular beams, one of them RPBE), the mean absolute error was 0.41 eV (46% of the mean size) in rev-vdW-DF2, 0.50 (55%) in r²SCAN+rVV10, 0.35 (39%) in optB88-vdW and 0.16 (18%) in RPBE. On average rev-vdW-DF2 put the 7 from the gas 0.56 eV (77%) too low, the 5 splittings on the surface 0.29 eV (31%) too low and the 3 recombinations 0.28 eV (22%) too high. In rev-vdW-DF2, 29 differences between them of over 0.2 eV (0.87 on average) were 58% off, and 86% had the right sign. So rev-vdW-DF2 missed our pass mark (0.2 eV and 25%, with differences under 50% off and 85% right in sign). RPBE met it. Trends between faces are barely tested. No measured case had a halogen, a precursor or a large ligand, or was on Mo or a silicide. That check is of clean faces. Among spectators only two values were checked, water's binding among O on Ru and CO's barrier to burning among O on Rh (with 0.44 of a layer, against the measured 0.5), and the mean absolute error was 0.18 eV (20% of the mean size) in rev-vdW-DF2, 0.33 (37%) in r²SCAN+rVV10, 0.18 (21%) in optB88-vdW and 0.27 (30%) in RPBE. These are too few for a pass."], "members": [{"member": "none", "rev-vdW-DF2": -1.98, "r²SCAN+rVV10": -2.25, "optB88-vdW": -1.9, "RPBE": -1.15}, {"member": "PhMe*, 2 in the cell, or 1.1 a nm² (PhMe is toluene, C7H8)", "note": "Its own record lists doubts.", "rev-vdW-DF2": -2.01, "r²SCAN+rVV10": -2.27, "optB88-vdW": -1.93, "RPBE": -1.14}, {"member": "C6H6*, 3 in the cell, or 1.7 a nm² (C6H6 is benzene, C6H6)", "note": "Its own record lists doubts.", "rev-vdW-DF2": -2.01, "r²SCAN+rVV10": -2.27, "optB88-vdW": -1.93, "RPBE": -1.03}, {"member": "PhEt*, 3 in the cell, or 1.7 a nm² (PhEt is ethylbenzene, C8H10)", "note": "Its own record lists doubts.", "rev-vdW-DF2": -1.98, "r²SCAN+rVV10": -2.24, "optB88-vdW": -1.91, "RPBE": -0.94}, {"member": "CH2CHCHCH2*, 2 in the cell, or 1.8 a nm²", "note": "Its own record lists doubts. ", "rev-vdW-DF2": -2.04, "r²SCAN+rVV10": -2.3, "optB88-vdW": -1.99, "RPBE": -1.15}, {"member": "(Cp)*, 4 in the cell, or 2.3 a nm² (Cp is cyclopentadienyl, C5H5)", "note": "Its own record lists doubts.", "rev-vdW-DF2": -2.0, "r²SCAN+rVV10": -2.24, "optB88-vdW": -1.93, "RPBE": -0.91}, {"member": "(EtCp)*, 4 in the cell, or 2.3 a nm² (EtCp is ethylcyclopentadienyl, C7H9)", "note": "Its own record lists doubts.", "rev-vdW-DF2": -1.67, "r²SCAN+rVV10": -1.95, "optB88-vdW": -1.61, "RPBE": -0.66}, {"member": "acac*, 4 in the cell, or 2.3 a nm² (acac is acetylacetonate, C5H7O2)", "note": "Its own record lists doubts. ", "rev-vdW-DF2": -1.7, "r²SCAN+rVV10": -1.93, "optB88-vdW": -1.59, "RPBE": -0.68}, {"member": "CH2CHCH2*, 3 in the cell, or 2.7 a nm²", "note": "Its own record lists doubts.", "rev-vdW-DF2": -1.74, "r²SCAN+rVV10": -2.0, "optB88-vdW": -1.68, "RPBE": -0.81}, {"member": "(CH3)3CN*, 5 in the cell, or 2.9 a nm²", "note": "Its own record lists doubts.", "rev-vdW-DF2": -1.8, "r²SCAN+rVV10": -2.03, "optB88-vdW": -1.74, "RPBE": -0.7}, {"member": "PF3*, 4 in the cell, or 3.6 a nm²", "note": "Its own record lists doubts.", "rev-vdW-DF2": -2.05, "r²SCAN+rVV10": -2.22, "optB88-vdW": -1.99, "RPBE": -1.27}, {"member": "N(CH3)2*, 5 in the cell, or 4.5 a nm²", "note": "Its own record lists doubts. ", "rev-vdW-DF2": -1.38, "r²SCAN+rVV10": -1.6, "optB88-vdW": -1.33, "RPBE": -0.17}, {"member": "Br*, 7 in the cell, or 6.2 a nm²", "note": "Its own record lists doubts.", "rev-vdW-DF2": -1.42, "r²SCAN+rVV10": -1.66, "optB88-vdW": -1.34, "RPBE": -0.43}, {"member": "I*, 7 in the cell, or 6.2 a nm²", "note": "Its own record lists doubts.", "rev-vdW-DF2": -1.05, "r²SCAN+rVV10": -1.24, "optB88-vdW": -0.95, "RPBE": 0.05}, {"member": "Cl*, 10 in the cell, or 8.9 a nm²", "note": "Its own record lists doubts. ", "rev-vdW-DF2": -0.1, "r²SCAN+rVV10": -0.35, "optB88-vdW": 0.09, "RPBE": 1.28}, {"member": "F*, 12 in the cell, or 10.7 a nm²", "note": "Its own record lists doubts. ", "rev-vdW-DF2": -1.62, "r²SCAN+rVV10": -1.84, "optB88-vdW": -1.49, "RPBE": -0.78}, {"member": "O*, 12 in the cell, or 10.7 a nm²", "note": "Its own record lists doubts. ", "r²SCAN+rVV10": -1.39, "optB88-vdW": -1.06, "RPBE": -0.23}, {"member": "CO*, 14 in the cell, or 12.5 a nm²", "note": "Its own record lists doubts.", "rev-vdW-DF2": -0.43, "r²SCAN+rVV10": -0.93, "optB88-vdW": -0.14, "RPBE": 1.28}]}]}